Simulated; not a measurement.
{"material": "amorphous Y₅₆Hf₂₇Al₁₂Ta₅ oxide", "family": "amorphous high-κ oxides", "design": {"base": "Y", "second": "Hf", "second_percent": 27, "third": "Al", "third_percent": 12, "fourth": "Ta", "fourth_percent": 5, "nitrogen": 0}, "nominal_atomic_percent": {"Al": 4.47, "Hf": 10.06, "O": 62.76, "Ta": 1.86, "Y": 20.86}, "method": "One cell of this glass, which learned potentials quenched from the melt and DFT then relaxed. One cell's values scatter about the glass's. Springs kept the hot anions from pairing. So fast a quench leaves more disorder than a real glass has, and the composition may really crystallise or unmix. VASP then calculated the cells in r²SCAN+rVV10 at one k-point, without spin. A cell counts as relaxed if no force is over 0.15 eV/Å. A learned potential proposes how the ions follow a strain or a field, and directions in which it slides are pinned. That can leave one cell's modulus a fifth too high. The moduli are Voigt's averages, an upper bound. Neighbours are counted within 1.32 times the cation's usual distance to its three nearest anions, and their means are over the cations. The mean bond length averages each kind of bond's median. The formation energy is from the elements' crystals and molecules, whose runs had their own cutoff and k-meshes, with no correction. The electrons' responses are plain r²SCAN's. The spectrum is of independent electrons on a finer mesh, with the empty bands raised by HSE06's shift. Tauc's line is fitted where α is 30,000 to 200,000 per cm, and no gap is given where it ends well below the cells' lowest transitions. The index is at 633 nm, from ε∞ in a finite field, with that spectrum's dispersion.", "check_against_measurements": {"summary": "Against measurements on dense films and bulk glasses of oxides and oxynitrides, this method's mean error, and its root-mean-square error in a change, were: density 1% low and 5% (45 cases); Young's modulus 18% low and 21% (29 cases); index 1% high and 3% (34 cases); dielectric constant κ 3% low and 37% (76 cases); Tauc gap 13% low and 23% (31 cases, and 1 with no value). Over amorphous materials of all sorts, they were 1% high and 2% for 50 bond lengths, and 1% high and 13% for 53 coordination numbers. No formation energy or thermal conductivity was compared.", "properties": {"density": {"bar": "met", "least_change_taken_as_resolved": "12%"}, "Young's modulus": {"bar": "missed, with an error in a change of 21% (23% among films), against a bar of 11% and 64% for predicting no change", "least_change_taken_as_resolved": "26%"}, "refractive index": {"bar": "missed, with an error in a change of 4.1% among films, against a bar of 3.5% and 19% for predicting no change", "least_change_taken_as_resolved": "7%"}, "dielectric constant κ": {"bar": "missed, with an error in a change of 37% (45% among films), against a bar of 15% and 90% for predicting no change", "least_change_taken_as_resolved": "57%"}, "Tauc gap": {"bar": "missed, with an error in a change of 23%, against a bar of 9% and 39% for predicting no change", "least_change_taken_as_resolved": "26%"}, "mean bond length": {"bar": "missed, with an error in a change of 2.7% among films, against a bar of 2% and 22% for predicting no change", "least_change_taken_as_resolved": "4%"}, "mean coordination number": {"bar": "missed, with an error in a change of 13% (15% among films), against a bar of 10% and 69% for predicting no change", "least_change_taken_as_resolved": "17%"}}}, "atoms_in_the_cell": {"Al": 5, "Hf": 10, "O": 64, "Ta": 2, "Y": 21}, "density_g_per_cm3": 6.368, "youngs_modulus_gpa": 131.139, "mean_coordination": 6.105, "mean_bond_length_angstrom": 2.187, "formation_energy_ev_per_atom": -3.707, "static_dielectric_constant": 18.519, "refractive_index": 1.994, "tauc_gap_ev": 5.459, "bulk_modulus_gpa": 120.912, "shear_modulus_gpa": 49.703, "electronic_dielectric_constant": 3.864, "hse06_gap_between_levels_at_gamma_ev": 5.134, "failures": [], "structure_from_the_learned_potential": {"cubic_cell_side_angstrom": 11.056, "positions_angstrom": {"Al": [[5.143, 4.527, 6.64], [7.83, 6.625, 6.748], [8.671, 1.048, 5.352], [4.734, 2.086, 2.999], [1.627, 4.828, 7.402]], "Hf": [[0.761, 1.613, 6.604], [7.687, 1.996, 2.012], [11.032, 3.082, 2.929], [5.818, 1.636, 6.051], [9.922, 2.465, 10.43], [1.838, 8.318, 4.237], [3.291, 9.827, 6.619], [10.594, 10.934, 2.756], [8.885, 7.352, 9.378], [10.405, 5.799, 4.442]], "O": [[6.786, 3.445, 6.498], [4.908, 4.609, 4.737], [4.334, 7.661, 10.432], [8.491, 0.83, 0.089], [9.651, 6.841, 2.655], [5.112, 10.982, 7.298], [9.007, 8.986, 10.666], [5.694, 2.257, 9.468], [8.408, 8.069, 5.751], [10.341, 8.377, 8.352], [10.814, 3.65, 0.946], [10.986, 7.66, 4.697], [3.3, 3.117, 3.079], [2.58, 3.096, 10.758], [1.403, 8.171, 10.671], [0.802, 4.848, 3.405], [5.475, 4.843, 0.254], [7.443, 1.945, 4.395], [6.281, 6.088, 6.115], [9.847, 2.115, 6.15], [1.09, 2.439, 4.734], [1.511, 8.017, 2.241], [6.721, 8.819, 1.522], [2.846, 6.626, 4.369], [0.343, 5.01, 6.2], [9.535, 1.621, 2.743], [3.871, 0.857, 2.045], [2.968, 0.493, 9.608], [6.188, 9.011, 4.349], [6.036, 3.08, 2.437], [1.641, 3.045, 7.658], [9.124, 9.65, 2.115], [4.301, 7.746, 2.259], [10.283, 6.414, 10.857], [3.446, 9.647, 4.392], [2.645, 5.883, 0.801], [6.562, 10.23, 10.153], [0.991, 1.41, 2.363], [4.622, 8.232, 6.604], [10.684, 3.896, 9.234], [1.858, 5.845, 8.782], [0.385, 10.304, 1.02], [2.464, 0.6, 6.202], [4.831, 1.072, 4.417], [0.173, 1.041, 10.121], [2.877, 9.133, 8.474], [7.41, 7.991, 8.1], [8.482, 2.652, 8.95], [6.821, 6.314, 3.043], [4.378, 2.797, 6.764], [5.158, 5.037, 8.396], [0.093, 10.952, 7.418], [0.899, 10.27, 3.995], [9.397, 10.647, 4.685], [8.79, 5.425, 5.633], [7.542, 0.469, 6.685], [6.719, 0.271, 1.901], [3.408, 9.771, 0.751], [8.412, 5.675, 8.22], [7.676, 6.312, 10.794], [8.159, 3.345, 0.547], [3.225, 5.219, 6.7], [1.626, 8.801, 6.218], [9.269, 4.195, 3.305]], "Ta": [[7.787, 10.113, 0.58], [2.835, 7.848, 0.828]], "Y": [[3.775, 4.083, 1.133], [6.595, 9.319, 6.52], [3.79, 6.821, 8.31], [8.997, 5.278, 1.255], [7.212, 0.937, 8.961], [5.909, 6.828, 0.927], [7.13, 4.39, 4.417], [6.756, 4.3, 9.671], [8.062, 8.233, 3.52], [4.367, 9.924, 9.855], [4.969, 9.95, 2.656], [3.579, 2.413, 8.82], [9.44, 3.963, 7.342], [10.694, 8.201, 1.088], [0.974, 5.066, 10.547], [4.979, 7.003, 4.511], [2.648, 4.458, 4.686], [2.042, 0.815, 0.51], [2.48, 0.796, 3.99], [0.704, 9.903, 9.254], [10.434, 9.186, 6.223]]}}, "structure_relaxed_by_dft": {"cubic_cell_side_angstrom": 11.049, "positions_angstrom": {"Al": [[5.14, 4.521, 6.639], [7.822, 6.62, 6.754], [8.662, 1.045, 5.336], [4.724, 2.079, 3.003], [1.622, 4.826, 7.399]], "Hf": [[0.754, 1.614, 6.603], [7.673, 2.0, 2.025], [11.023, 3.081, 2.929], [5.811, 1.633, 6.049], [9.914, 2.479, 10.429], [1.826, 8.311, 4.233], [3.299, 9.819, 6.6], [10.59, 10.936, 2.742], [8.893, 7.34, 9.378], [10.388, 5.791, 4.432]], "O": [[6.782, 3.443, 6.503], [4.901, 4.597, 4.735], [4.338, 7.664, 10.431], [8.498, 0.836, 0.099], [9.644, 6.845, 2.656], [5.098, 10.979, 7.277], [8.994, 8.968, 10.658], [5.689, 2.236, 9.455], [8.399, 8.062, 5.753], [10.34, 8.372, 8.35], [10.805, 3.655, 0.945], [10.978, 7.651, 4.696], [3.281, 3.098, 3.092], [2.579, 3.093, 10.754], [1.405, 8.146, 10.661], [0.801, 4.847, 3.399], [5.475, 4.837, 0.251], [7.434, 1.949, 4.378], [6.272, 6.08, 6.118], [9.831, 2.11, 6.139], [1.061, 2.427, 4.728], [1.507, 7.999, 2.239], [6.722, 8.81, 1.533], [2.844, 6.625, 4.376], [0.353, 5.003, 6.182], [9.527, 1.626, 2.746], [3.87, 0.858, 2.04], [2.945, 0.486, 9.58], [6.184, 9.011, 4.35], [6.01, 3.075, 2.423], [1.638, 3.048, 7.652], [9.127, 9.649, 2.104], [4.299, 7.744, 2.266], [10.271, 6.408, 10.845], [3.44, 9.64, 4.396], [2.669, 5.873, 0.802], [6.565, 10.228, 10.136], [0.987, 1.409, 2.356], [4.627, 8.224, 6.598], [10.675, 3.91, 9.229], [1.867, 5.834, 8.782], [0.395, 10.299, 1.006], [2.453, 0.602, 6.205], [4.824, 1.066, 4.419], [0.17, 1.057, 10.111], [2.89, 9.122, 8.463], [7.408, 7.982, 8.099], [8.472, 2.662, 8.948], [6.827, 6.304, 3.041], [4.37, 2.793, 6.757], [5.147, 5.021, 8.398], [0.079, 10.947, 7.415], [0.897, 10.254, 3.981], [9.386, 10.636, 4.665], [8.779, 5.432, 5.634], [7.538, 0.468, 6.668], [6.717, 0.271, 1.897], [3.412, 9.765, 0.744], [8.406, 5.667, 8.218], [7.668, 6.314, 10.789], [8.152, 3.346, 0.554], [3.227, 5.219, 6.698], [1.624, 8.799, 6.219], [9.263, 4.193, 3.313]], "Ta": [[7.785, 10.111, 0.581], [2.843, 7.839, 0.827]], "Y": [[3.788, 4.064, 1.142], [6.598, 9.309, 6.519], [3.79, 6.818, 8.305], [8.982, 5.282, 1.261], [7.227, 0.936, 8.949], [5.906, 6.818, 0.939], [7.119, 4.4, 4.416], [6.759, 4.298, 9.663], [8.065, 8.251, 3.52], [4.374, 9.924, 9.84], [4.967, 9.945, 2.652], [3.572, 2.423, 8.813], [9.431, 3.956, 7.333], [10.69, 8.2, 1.081], [0.983, 5.065, 10.55], [4.975, 7.003, 4.513], [2.636, 4.458, 4.688], [2.041, 0.821, 0.504], [2.471, 0.797, 3.99], [0.737, 9.901, 9.242], [10.427, 9.174, 6.229]]}}, "run_times": ["melt and quench on the learned potential PET-MAD-S 1.6 (with VASP's single points, to correct its pressure), 6 runs (97 to 104 atoms): 6,621 to 14,357 s each on 4 vCPUs (AMD EPYC).", "r²SCAN+rVV10 relaxation in VASP, 6 runs (97 to 104 atoms): 235 to 713 s each on 16 vCPUs (AMD EPYC, Intel Xeon).", "r²SCAN response to a field in VASP, 4 runs (97 to 102 atoms): 1,579 to 2,230 s each on 16 vCPUs (AMD EPYC, Intel Xeon).", "r²SCAN+rVV10 force constants in VASP, 4 runs (97 to 102 atoms): 357 to 1,677 s each on 16 vCPUs (AMD EPYC, Intel Xeon).", "r²SCAN+rVV10 elastic constants in VASP, 6 runs (97 to 104 atoms): 895 to 1,489 s each on 16 vCPUs (AMD EPYC, Intel Xeon).", "HSE06 levels in VASP, 4 runs (97 to 102 atoms): 159 to 689 s each on 16 vCPUs (AMD EPYC, Intel Xeon).", "r²SCAN optical spectrum in VASP, 4 runs (97 to 102 atoms): 713 to 839 s each on 16 vCPUs (Intel Xeon)."]}